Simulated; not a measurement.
{"formula": "Mn2GeC", "space_group": "P6_3/mmc", "property": "relaxed structure and formation energy", "method": {"name": "r²SCAN", "program": "dft", "known_error": "On magnetic metals in our tests, it missed measured formation enthalpies by 0.08 eV per atom and volumes by 2% on average. Its competing phases and elements may have used any of our builds. Put on one zero, their energies agreed within 0.13 meV per atom in nine of ten, but about one magnetic run in fifty ended in another state."}, "notes": ["A learned potential took the relaxation's first steps, and DFT finished it. No distortion of lower symmetry was looked for, except any that an order of spins or orbitals brings, so the crystal may be unstable against one.", "The hull is built from a list of measured and predicted phases of these elements, in the same method. Most of those were relaxed by a learned potential and then loosely by DFT, which in a few left the potential's cell as it was.", "In our tests the cohesive energies of 22 transition metals missed by 0.4 eV per atom on average, and a compound carries its elements' errors in proportion.", "The states at the Fermi level are averaged over about 0.1 eV.", "Our list of phases has no other structure of this formula, so none was compared.", "r²SCAN can give a metal moments that are too large, or that the real one lacks, and can choose the wrong order."], "structure": {"cell": {"a": 2.958, "c": 11.844}, "sites": [["Mn", "4f", "1/3", "2/3", 0.5872], ["Ge", "2c", "1/3", "2/3", 0.25], ["C", "2a", 0, 0, 0]], "relaxed_in": "r²SCAN", "before_relaxation": {"source": "a calculated one, made by putting other elements into a structure from the Materials Project or the Crystallography Open Database and relaxing it with the learned potential PET-OMat", "space_group": "P6_3/mmc", "cell": {"a": 2.963, "c": 11.885}, "sites": [["Mn", "4f", "1/3", "2/3", 0.5862], ["Ge", "2c", "1/3", "2/3", 0.25], ["C", "2a", 0, 0, 0]]}}, "values": {"formation_energy_eV_per_atom": -0.072, "energy_above_hull_meV_per_atom": 69, "cohesive_energy_eV_per_atom": 4.56, "band_gap_eV": 0.0, "states_at_fermi_level_per_eV_per_atom": 0.12, "unenhanced_sommerfeld_coefficient_mJ_per_K2_per_mol_of_atoms": 0.28, "density_g_per_cm3": 7.2, "volume_Å3_per_atom": 11.22, "magnetic_order": "antiferromagnetic", "kind_of_order_is_decided_in_this_method": true, "net_moment_μB_per_formula_unit": 0.0, "dimensions_of_bonding": 3, "is_polar": false, "nearest_neighbours_Å": {"Mn–C": 2.0, "Mn–Ge": 2.58}, "neighbours": {"Mn": "3 C at 2.00 Å, 3 Ge at 2.58 Å and 9 Mn (3 at 2.68 and 6 at 2.96 Å)", "Ge": "6 Mn at 2.58 Å and 6 Ge at 2.96 Å [distorted anticuboctahedron]", "C": "6 Mn at 2.00 Å [CMn₆ octahedron, angles 84 to 96°]"}, "lowest_mixture_of_other_formulas": [{"formula": "Mn5Ge3", "space_group": "P6_3/mcm", "share_of_atoms": 0.5, "formation_energy_eV_per_atom": -0.193, "structure_is_from": "the Materials Project"}, {"formula": "Mn3GeC", "space_group": "Cmcm", "share_of_atoms": 0.312, "formation_energy_eV_per_atom": -0.142, "structure_is_by_analogy": true}, {"formula": "C", "share_of_atoms": 0.188}], "energy_above_that_mixture_meV_per_atom": 69}, "notes_on_the_results": {"notes": ["Through its 3 C, Mn shares edges with 3 Mn, and corners with 9 Mn (Mn–C–Mn 96 to 180°). That count leaves out Ge.", "The formation energy is relative to antiferromagnetic δ-Mn (lower in r²SCAN than its usual form), diamond Ge and graphite.", "The Mn₃GeC in the mixture lies 27 meV per atom below a measured form, which is in space group I4/mcm (COD 1534293).", "The relaxed crystal is itself among the listed phases, one built by analogy.", "It has no gap, as the valence and conduction bands overlap, by at least 0.22 eV."]}, "run_times": {"relaxation_and_ground_state": ["The learned potential PET-OMat, first guess at the structure, which DFT may not use (8 atoms): 10 s on 4 vCPUs (AMD EPYC).", "r²SCAN single point, 15 runs (8 atoms): from 4 s (128 k-points, spin-polarised) to 59 s (1,445 k-points, spin-polarised) on 4 vCPUs, summing to 4.8 min.", "r²SCAN single point, 5 runs (16 atoms, 392 k-points, spin-polarised, light settings): 8 to 11 s each on 16 vCPUs (AMD EPYC), summing to 44 s.", "r²SCAN relaxation (8 atoms, 676 k-points, spin-polarised, 6 steps): 16 s on 4 vCPUs (AMD EPYC 9R45).", "r²SCAN relaxation, 4 runs (spin-polarised): from 14 s (8 atoms, 676 k-points, 5 steps) to 22 s (16 atoms, 240 k-points, 6 steps) on 16 vCPUs (AMD EPYC), summing to 70 s.", "r²SCAN single point with band energies, 3 runs (8 atoms, 1,445 k-points, spin-polarised): from 34 s (bands at 14 k-points) to 70 s (bands at 22 k-points) on 4 vCPUs, summing to 2.4 min.", "r²SCAN single point with band energies (8 atoms, 1,445 k-points, bands at 591 k-points, spin-polarised): 17 s on 16 vCPUs (AMD EPYC).", "Together these used 65 vCPU-minutes."]}}